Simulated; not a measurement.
{"formula": "CrCo5", "space_group": "Cm", "property": "magnetic ground state among collinear orders", "method": {"name": "r²SCAN", "program": "dft", "known_error": "On metals of V to Ni other than oxides and halides in our tests, it told rightly whether a magnet has a net moment or is an antiferromagnet in 82 of 96, made strong magnets' net moments 14% too large on average, and gave moments to 13 of 22 that have no magnetic order. Its competing phases and elements may have used any of our builds. Put on one zero, their energies agreed within 0.13 meV per atom in nine of ten, but about one magnetic run in fifty ended in another state."}, "notes": ["The moments are spins alone, and a site's is that within a sphere whose radius is about 0.4 of its atom's shortest bond.", "A label such as Co1 counts that element's sites, in the structure's order.", "Moments that are too large can reverse the polarisation's sign, as they do in iron.", "r²SCAN puts the magnetic metals Cr, Fe and Co too low in energy beside many of their compounds, so one that has been made can seem unstable, most of all where that element is among its competing phases.", "In our tests r²SCAN made most magnetic metals' net moments too large, a few by over half. A weak moment can be several times too large, and even a large one may not be real."], "caution": "Some of these results are doubtful; see the notes after them.", "values": {"magnetic_order": "ferrimagnetic", "kind_of_order_is_decided_in_this_method": true, "net_moment_μB_per_formula_unit": 5.49, "magnetisation_T": 0.98, "site_moments_μB": {"Cr": -2.27, "Co1": 1.81, "Co2": 1.73, "Co3": 1.75, "Co4": 1.74, "Co5": 1.59}, "spin_polarisation_at_fermi_level_percent": -39, "list_of_orders": [{"order": "the ground state's order (spins opposed in none of the Co2–Co3 pairs at 2.44 Å, none of the Co1–Co4 pairs at 2.45 Å, none of the Co2–Co5 pairs at 2.45 Å, all of the Co5–Cr pairs at 2.46 Å and all of the Co3–Cr pairs at 2.50 Å)", "energy_meV_per_magnetic_atom": 0}, {"order": "spins opposed in none of the Co2–Co3 pairs at 2.44 Å, none of the Co1–Co4 pairs at 2.45 Å, none of the Co2–Co5 pairs at 2.45 Å, all of the Co5–Cr pairs at 2.46 Å and none of the Co3–Cr pairs at 2.50 Å", "energy_meV_per_magnetic_atom": 45}, {"order": "spins opposed in none of the Co2–Co3 pairs at 2.44 Å, none of the Co1–Co4 pairs at 2.45 Å, all of the Co2–Co5 pairs at 2.45 Å, all of the Co5–Cr pairs at 2.46 Å and all of the Co3–Cr pairs at 2.50 Å (1.6 μB on Cr)", "energy_meV_per_magnetic_atom": 69}, {"order": "spins opposed in all of the Co2–Co3 pairs at 2.44 Å, none of the Co1–Co4 pairs at 2.45 Å, none of the Co2–Co5 pairs at 2.45 Å, all of the Co5–Cr pairs at 2.46 Å and all of the Co3–Cr pairs at 2.50 Å", "energy_meV_per_magnetic_atom": 91}]}, "structure": {"cell": {"a": 9.075, "b": 2.524, "c": 5.9, "beta": 104.65}, "sites": [["Cr", "2a", 0, 0, 0], ["Co", "2a", 0.0524, 0, 0.6053], ["Co", "2a", 0.3297, 0, 0.6619], ["Co", "2a", 0.3842, 0, 0.2775], ["Co", "2a", 0.6659, 0, 0.3358], ["Co", "2a", 0.7216, 0, 0.9382]], "relaxed_in": "r²SCAN", "starting_structure": "a calculated one from the Alexandria database"}, "ground_state": {"method": "r²SCAN", "program": "dft", "energy_above_hull_meV_per_atom": 175}, "notes_on_the_results": {"notes": ["By their coarse meshes of k-points, the list's energies can be several meV off.", "The polarisation is averaged over about 0.1 eV, and is negative since it favours the minority spin.", "Another structure of this formula, one from Alexandria in space group Amm2, lies 9 meV per atom below the crystal.", "Spins are parallel out to 2.44 Å, and opposed in all of the Co5–Cr pairs at 2.46 Å and in none of the Co2–Co4 pairs at 2.46 Å.", "This is the lowest state found from 47 collinear starts. The list's distances and energies, per Cr or Co atom, are from rougher runs with fewer k-points, on the structure relaxed from parallel spins. Some spins of a parallel start turned over by themselves, so there is no relaxed parallel state to compare with. The list leaves out further states, from +72 up."]}}